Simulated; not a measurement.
{"property": "core-level binding energies and their shifts (XPS)", "surface": "bare Cu(111)", "species": "pyrrole (pyrrole), adsorbed whole. Its C is near enough to the surface's Cu for a long or partial bond.", "structure_from": "r²SCAN+rVV10 in our DFT code relaxed it, after a search with a learned potential. It's the lowest structure found in which the adsorbate stays whole, and its reactions, which may lead lower, weren't searched for. In that functional it lies at -0.89 eV from the clean slab and the free adsorbate.", "series": ["Core levels after adsorption of aromatic rings on bare Cu(111), changing the ring", "Core levels after adsorption of pyrrole on the close-packed faces of bare metals, changing the metal", "Core levels after adsorption of pyrrole on the metals, nitrides and oxides that meet in selective deposition, changing the surface"], "slab": "The slab was cut from the bulk crystal, with 4 atomic layers. The lowest 2 are held at the bulk's places. Here its cell has 64 Cu, 4 C, N and 5 H in all, on 0.88 nm², which makes 1.14 of the added species per nm².", "definition": "A binding energy is the energy that takes one electron out of that atom's core shell, with the other electrons relaxed and the nuclei held, as in the main line of an X-ray photoelectron spectrum (XPS). It counts from the Fermi level. For a shift from a gas, the clean face's work function is added. A shift is this line less the other, so that a positive one is a higher binding energy. Its initial-state part is the change in the depth of the shell's Kohn–Sham level without a hole, and its final-state part is the rest, which is negative where the hole is better screened. Satellites, multiplets and vibrations are left out.", "method": "Plane-wave PAW DFT in VASP 6.6.1, in r²SCAN, RPBE and PBEsol, all on that one structure, with a cutoff of 450 eV, real-space projectors, Gaussian smearing of 0.15 eV, a shifted 4×4 mesh, and the Coulomb kernel cut off across the vacuum. The PAW files are Cu, C, N_GW and H. Each energy is the difference of two self-consistent total energies, with and without the hole (ΔSCF). The hole is spherical and has no spin, and the rest of the core is frozen. The runs have no spin. The electron goes to the Fermi level. Our own classical correction, for a charge and its mirror image with the calculated dipole, takes out the repulsion of the hole's periodic images. Charges are Bader's, from critic2, and count the hole's own. They're only a rough guide to a shift, since a hole makes its atom's basin swell, and the border between two atoms of one element moves easily. So a species' gain of Bader electrons overstates what the hole draws from the slab, most of all where its atom is bonded to the surface. A bond here is a distance within about 0.4 Å of the sum of two covalent radii.", "scale": "The calculation gives only differences, so each functional is made to match one measured line of each element, which no shift depends on: N 1s at 405.52 eV in NH3 gas (as given by Jana and Herbert, 2023); C 1s at 290.84 eV in CH4 gas (as given by Wang and Chong, 2025); Cu 2p3/2 at 932.7 eV from the Fermi level in copper (as given by the X-Ray Data Booklet).", "known_errors": "Our lab check was on faces of metals, clean and with atoms or small molecules. r²SCAN missed 19 measured shifts of the substrate's own top atoms by 0.07 eV on average, or 20% of their mean size (RPBE by 0.06 eV and PBEsol by 0.06 eV), and by 0.1 at most, and had the right sign in 15 of the 15 of 0.2 eV or more. It missed 34 binding energies by 0.20 eV on average, or 0.05% (RPBE by 0.26 eV and PBEsol by 0.27 eV), and by 0.7 at most. In a change of those from one species or surface to another it missed by 0.29 eV, or 23% of the changes' mean size. That met our own marks. It had no case like this one, with such a species on this sort of substrate, so these values' errors may be larger. On the molecules by which we chose the PAW files, r²SCAN's shifts differed on average from those of all-electron PySCF, whose whole core relaxes, by 0.04 eV for N (1%; 8 molecules; 0.02 eV in the final-state part alone), 0.05 eV for C (1%; 10 molecules; 0.03 eV in the final-state part alone) and 0.09 eV for Cu (16%; 3 molecules; 0.10 eV in the final-state part alone). In tests on Al, Cu or Ru, a line moved by 0.02 eV on average and 0.07 at most with the holes twice as far apart, at the same coverage (6 holes, in PBEsol); by 0.01 eV on average and 0.02 at most with a finer k-mesh (6 holes, in PBEsol); by 0.04 eV on average and 0.14 at most with a cutoff of 600 eV and exact projectors (6 holes, in r²SCAN). At the top of a tall species the holes' distance moved one by 0.11 eV. No thicker slab of a metal was tested. No shift of a surface species from a free molecule was checked against measurements, and such a one also has the error of the face's vacuum level. The lines are for this coverage, and include the field of the species in the other cells. In three PBEsol tests outside metals, a quarter of the coverage moved a line by 0.14 to 0.37 eV, or 14 to 27% of the species' change to the vacuum level. A line also depends on its structure: bonds 0.02 Å shorter moved one molecule's Hf 4f by 0.22 eV.", "substrate": {"about": "Its own lines are of a hole in a supercell of 64 atoms of the bulk crystal, at the slab's calculated lattice. The scales' crystals have lattices of their own, so even a pure metal's line can differ a little from the one that sets its scale.", "binding_energy_eV": {"Cu 2p3/2": {"r²SCAN": 932.8, "RPBE": 932.81, "PBEsol": 932.81}}, "clean_face's_work_function_eV": {"r²SCAN": 4.85, "RPBE": 4.61, "PBEsol": 4.92}, "work_function_with_the_species_in_r²SCAN_eV": 3.8}, "lines": [{"line": "N 1s", "atom": "N1", "which_is": "N in pyrrole (which has no bond to the surface), bonded to H and 2 C", "atoms_like_it_with_itself": 1, "bond_lengths_ang": {"H": [1.01], "C": [1.37, 1.37]}, "height_over_the_clean_face's_outermost_heavy_atom_ang": 2.8, "doubt": "The hole draws much of an electron from the slab, although its species has no bond to the surface. That state may be weak in a spectrum, whose main line would then lie higher.", "binding_energy_eV": {"r²SCAN": 400.51, "RPBE": 400.44, "PBEsol": 400.44}, "shifts": [{"from": "free pyrrole's N bonded to H and 2 C", "eV": {"r²SCAN": -0.82, "RPBE": -1.04, "PBEsol": -0.88}, "initial-state_part_in_r²SCAN_eV": 1.8, "final-state_part_in_r²SCAN_eV": -2.62}], "in_r²SCAN": {"bader_charge_without_and_with_the_hole_e": [-1.36, -1.31], "species'_gain_of_bader_electrons_with_the_hole": 0.55, "correction_for_the_hole's_images_already_included_eV": -0.03}}, {"line": "C 1s", "atom": "C2", "which_is": "C in pyrrole (which has no bond to the surface), bonded to H, N and C", "atoms_like_it_with_itself": 2, "bond_lengths_ang": {"H": [1.08], "N": [1.37], "C": [1.38]}, "height_over_the_clean_face's_outermost_heavy_atom_ang": 2.7, "doubt": "The hole draws much of an electron from the slab, although its species has no bond to the surface. That state may be weak in a spectrum, whose main line would then lie higher.", "binding_energy_eV": {"r²SCAN": 285.36, "RPBE": 285.3, "PBEsol": 285.32}, "shifts": [{"from": "free pyrrole's C bonded to H, N and C", "eV": {"r²SCAN": -0.55, "RPBE": -0.76, "PBEsol": -0.6}, "initial-state_part_in_r²SCAN_eV": 2.08, "final-state_part_in_r²SCAN_eV": -2.63}], "in_r²SCAN": {"bader_charge_without_and_with_the_hole_e": [0.29, -0.8], "species'_gain_of_bader_electrons_with_the_hole": 0.55, "range_of_the_like_atoms'_initial-state_shifts_from_this_one_eV": [0.0, 0.05], "correction_for_the_hole's_images_already_included_eV": -0.03}}, {"line": "C 1s", "atom": "C3", "which_is": "C in pyrrole (which has no bond to the surface), bonded to H and 2 C", "atoms_like_it_with_itself": 2, "bond_lengths_ang": {"H": [1.08], "C": [1.39, 1.43]}, "height_over_the_clean_face's_outermost_heavy_atom_ang": 2.5, "doubt": "The hole draws much of an electron from the slab, although its species has no bond to the surface. That state may be weak in a spectrum, whose main line would then lie higher.", "binding_energy_eV": {"r²SCAN": 284.6, "RPBE": 284.58, "PBEsol": 284.59}, "shifts": [{"from": "free pyrrole's C bonded to H and 2 C", "eV": {"r²SCAN": -0.43, "RPBE": -0.63, "PBEsol": -0.48}, "initial-state_part_in_r²SCAN_eV": 2.13, "final-state_part_in_r²SCAN_eV": -2.56}], "in_r²SCAN": {"bader_charge_without_and_with_the_hole_e": [0.01, -1.25], "species'_gain_of_bader_electrons_with_the_hole": 0.49, "range_of_the_like_atoms'_initial-state_shifts_from_this_one_eV": [0.0, 0.06], "correction_for_the_hole's_images_already_included_eV": -0.04}}], "agreement_of_the_functionals": {"shifts_whose_sign_they_agree_on": 3, "shifts_whose_sign_they_disagree_on": 0, "their_mean_span": "0.21 eV, or 34% of the shifts' mean size"}, "structure": {"about": "In Å, with z along the outward normal. The atoms with lines are numbered, and the rest of the species and the slab's nearest atoms follow.", "cell_ang": [[10.07, 0.0, 0.0], [-5.035, 8.721, 0.0], [0.0, 0.0, 19.0]], "atoms": ["N1 0.00 0.00 0.00", "C2 -0.36 1.32 -0.11", "C3 -2.21 0.02 -0.24", "C -1.73 1.37 -0.23", "C -1.10 -0.80 -0.10", "H -2.34 2.27 -0.23", "H -3.24 -0.30 -0.21", "H -1.03 -1.87 -0.03", "H 0.95 -0.34 -0.04", "H 0.37 2.11 -0.02", "Cu -2.16 -0.43 -2.70", "Cu -5.92 -6.93 -2.71", "Cu 0.41 -0.43 -2.83", "Cu -8.46 -6.94 -2.81", "Cu -0.88 -2.61 -2.80", "Cu 5.38 -0.42 -2.80", "Cu 1.64 1.77 -2.80", "Cu -7.19 -4.75 -2.80", "Cu -4.66 -4.76 -2.79", "Cu 2.89 -0.41 -2.78", "Cu -3.42 -2.61 -2.79"]}, "run_times": ["the ground state of a slab in VASP, in PBEsol and then RPBE and then r²SCAN (74 atoms): 1,918 s on 16 vCPUs (AMD EPYC).", "a core hole of a slab in VASP, in PBEsol and then RPBE and then r²SCAN, 3 runs (74 atoms): 1,407 to 1,925 s each on 16 vCPUs (AMD EPYC, Intel Xeon)."]}